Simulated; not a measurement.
{"formula": "C8H4O4Sn", "space_group": "C2", "property": "lattice thermal conductivity", "of": {"temperature_K": 600}, "method": {"name": "the phonons' Boltzmann equation with three-phonon, four-phonon and isotope scattering, and wave-like tunnelling between branches, on forces from r²SCAN+rVV10", "program": "The DFT code, phono3py 4.13 and FourPhonon 1.3, with our own scripts for the force constants", "known_error": "In our tests near 300 K, some in PBEsol, crystals that were too anharmonic for this method or had imaginary modes came out at 0.3 to 4 times the measured value."}, "notes": ["An element's sites are numbered in the order in which the structure lists them.", "Wavevectors q are in the reciprocal axes of the conventional cell.", "The values leave out spin–orbit coupling.", "The remaining notes are on the crystal's structure and ground state.", "The gap in r²SCAN+rVV10 is typically 20 to 30% too narrow, by our tests."], "caution": "Some of these results are doubtful; see the notes after them.", "structure": {"cell": {"a": 14.114, "b": 4.783, "c": 12.671, "beta": 118.56}, "sites": [["Sn", "4c", 0.1362, -0.0147, 0.045], ["H", "4c", 0.0849, 0.0389, 0.6417], ["H", "4c", 0.0999, 0.2273, 0.473], ["H", "4c", 0.2079, 0.6442, 0.296], ["H", "4c", 0.247, 0.0349, 0.4395], ["C", "4c", 0.0199, 0.3993, 0.1557], ["C", "4c", 0.02, 0.9506, 0.6536], ["C", "4c", 0.0401, 0.6277, 0.244], ["C", "4c", 0.0428, 0.739, 0.7377], ["C", "4c", 0.0839, 0.057, 0.4101], ["C", "4c", 0.1445, 0.7332, 0.3102], ["C", "4c", 0.1572, 0.6424, 0.8043], ["C", "4c", 0.1663, 0.9492, 0.3916], ["O", "4c", 0.0736, 0.2927, 0.8946], ["O", "4c", 0.0969, 0.3326, 0.1366], ["O", "4c", 0.1935, 0.4832, 0.7549], ["O", "4c", 0.2189, 0.742, 0.9101]], "relaxed_in": "r²SCAN+rVV10", "starting_structure": "a measured one from the Crystallography Open Database"}, "values": {"conductivity_W_per_m_K": null}, "ground_state": {"method": "r²SCAN+rVV10", "program": "dft", "energy_above_hull_meV_per_atom": 233, "magnetic_order": "none"}, "notes_on_the_results": {"notes": ["The conductivity isn't settled, since the calculation gives its phonons a mean width of 28.1% of their frequencies, counting none as over 100%, which is too wide for the method, whose limit is 8%. That width may be the method's error, since the crystal has stiff bonds, with phonons up to 3207 cm⁻¹, and where such bonds swing, as in a molecular ion, this method can overstate four-phonon scattering. Without four-phonon scattering, whose calculated rates are unsure once they are so high, the mean width would be 4.9%. The fitted force constants give no imaginary phonon.", "Much of the heat would pass by tunnelling between modes, which this method overestimates in a crystal of weakly bound layers, chains or molecules. The solution itself came to 1.56 W/(m K), as a mean over directions. That and the figures below may be far off, and count as no values. In our tests, crystals that were too anharmonic mostly came out at 0.4 to 0.9 times their measured conductivities, but CuI at 4 times. The force constants were fitted to the forces in 142 randomly displaced supercells, with Born charges found by perturbation theory with r²SCAN.", "By direction, the solution came to 2.52 W/(m K) along a, 1.14 along b and 1.25 along c, and its principal values are 1.00, 1.14 and 2.53. The lowest lies 5° from the normal to a and b. The lowest isn't settled, since much of it is tunnelling between modes, which this method overestimates across weakly bound layers or chains.", "The heat capacity is 2.57 MJ/(m³ K). In displacements as large as classical thermal motion's, the cubic forces are 17% of the harmonic ones. The strongest bonds set that figure, which says little of a loosely held atom. Over all the modes, most of which carry little heat, the phonons' widths are on average 28.1% of their frequencies, and would be 4.9% without four-phonon scattering. Four-phonon collisions make 57% of the scattering of those that carry the heat.", "Half of the heat is carried by phonons below 35 cm⁻¹, and nine tenths below 110, in a spectrum that reaches 3207 and whose widest gap runs from 1630 to 3153. Half is carried by free paths of over 2.3 nm, in modes that hold 0.37% of the heat capacity. Half is carried by phonons that are faster than 1.9 km/s, and half by those that live longer than 1.0 ps. These medians follow whichever modes still carry the heat, so more scattering can raise them.", "By frequency, in steps of 50 cm⁻¹ from zero, the shares of the heat are 83, 7, 2, 1, 2, 0 and 1%, with 4% above 350. By branch, counted from the lowest at each wavevector, the first 6 carry 29, 22, 34, 2, 1 and 0%, and the other 96 together 12%.", "These are the 8 modes with the largest shares of the heat on this mesh of 162 wavevectors, each with its number of equivalent wavevectors, its frequency, speed and lifetime, and their joint share: branch 3 at q = (1/3, 0, −1/3), ×2, 38 cm⁻¹, 3.9 km/s, 1.6 ps, 7.4%; branch 3 at q = (1/3, 1/9, −1/3), ×4, 41 cm⁻¹, 3.0 km/s, 1.4 ps, 6.0%; branch 3 at q = (0, 1/9, 0), ×2, 23 cm⁻¹, 2.7 km/s, 2.8 ps, 5.0%; branch 1 at q = (1/3, 1/9, −1/3), ×4, 18 cm⁻¹, 1.9 km/s, 2.5 ps, 4.5%; branch 3 at q = (1/3, 0, 0), ×2, 39 cm⁻¹, 4.0 km/s, 1.0 ps, 4.4%; branch 1 at q = (0, 1/9, 0), ×2, 11 cm⁻¹, 1.5 km/s, 7.2 ps, 4.0%; branch 1 at q = (1/3, 0, −1/3), ×2, 17 cm⁻¹, 1.7 km/s, 4.2 ps, 3.6%; branch 2 at q = (1/3, 1/9, −1/3), ×4, 27 cm⁻¹, 2.0 km/s, 1.3 ps, 2.5%. The modes nearest Γ also stand for the longer waves that the mesh misses, so their shares, and those of the lowest frequencies, depend on the mesh. The four-phonon rates are sampled at random, so the lifetime and share of a mode that is scattered mostly that way can be far off.", "It would be 12% higher without four-phonon scattering, the same with one isotope of each element, and the same by relaxation times, which treat every collision as resisting the flow. Tunnelling between modes gives 94% of it, or 1.5 W/(m K), which is left out of the shares of the heat above. In grains of 100 nm, whose walls scatter every phonon, it is 1.56 W/(m K), or 100% as much. That includes 1.5 W/(m K) of tunnelling, which was calculated again with the walls' scattering added to the modes' widths. Of the heat in those grains, tunnelling aside, half is carried below 36 cm⁻¹ and nine tenths below 123, and the lowest three branches carry 84%. Tunnelling isn't calculated again for the mean values without four-phonon scattering and with one isotope of each element, but is held at 1.5 W/(m K).", "By the fitted force constants, the lowest optical mode at Γ is 51 cm⁻¹, with 47% of its kinetic energy on C (10% on C2) and 44% on O (27% on O3); and the lowest mode of the waves that double the cell, at q = (0, 0, 1/2), is 14 cm⁻¹, moving the atoms mostly along a, with 44% of its kinetic energy on Sn, 28% on C and 27% on O. Under 40 cm⁻¹ the fit can be off by tens of cm⁻¹, and can hide a weak instability. A mode can be low because its atoms are heavy, so these shares needn't show which atom is held most loosely.", "At 600 K its phonons are strongly damped. Heat then also shifts their frequencies, which is left out, and can change the value by a third or more. The widths and the four-phonon share may be too high, and the conductivity too low, since the crystal has stiff bonds, with phonons up to 3207 cm⁻¹, and where such bonds swing, as in a molecular ion, this method can overstate four-phonon scattering. Hydrogen's zero-point motion is large, and its effect on the force constants is left out. In our test, r²SCAN gave LiH 1.5 times its measured conductivity, and NaH 3 times a pressed pellet's.", "In its harmonic spectrum, by frozen waves, a mode at Γ or on the zone's boundary is too soft, beside the calculation's noise, to be sure of its frequency or that it's real."]}, "run_times": {"this_property": ["Drawing of randomly displaced supercells: 8 s on 4 vCPUs (AMD EPYC).", "r²SCAN+rVV10 single point, 146 runs: from 9 s (102 atoms, 4 k-points) to 78 s (170 atoms, 2×2×2 k-mesh) on 16 vCPUs (Intel Xeon), summing to 57 min.", "r²SCAN DFPT permittivity and Born charges with their ground state (34 atoms, 48 k-points, further k-points of its own for the field's response): 14 s on 16 vCPUs (AMD EPYC).", "phono3py and FourPhonon, phonon Boltzmann transport with three-phonon scattering and randomly sampled four-phonon processes, after a fit of force constants to given forces (34 atoms, 162 three-phonon q-points): 38 min on 32 vCPUs (AMD EPYC).", "Together these used 36 vCPU-hours."]}}